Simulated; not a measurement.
{"formula": "Rb2MnF6", "space_group": "Fm-3m", "property": "electric field gradients and quadrupole couplings", "method": {"name": "r²SCAN+U (U = 1.7 eV on Mn)", "program": "dft", "known_error": "In our tests on 74 crystals, none a known magnet or with a U, 83 quadrupole couplings lay typically 10% from the measured ones, but small ones can be far off, and in four salts with nearly degenerate d orbitals Fe's Mössbauer splittings were mostly 1.6 to 3 times too large."}, "notes": ["The gradients are for atoms at rest. Vzz is the tensor's principal value of largest size.", "The gradients are those of the magnetic state, whose order, uneven filling of the orbitals or slight distortion can give a site a gradient or an asymmetry that the structure's symmetry forbids. Where it makes a site's atoms differ, the largest is given.", "The remaining notes are on the crystal's structure and ground state.", "In our tests on five chlorides and bromides, the gap in r²SCAN with a U was up to 1.5 eV too narrow. We have tested no fluoride, whose gap may be several eV too narrow.", "r²SCAN+U can choose the wrong magnetic order, or give one to a crystal that really has none."], "caution": "The crystal's structure or ground state is in some doubt; see the notes after the results.", "values": {"sites": {"Rb": {"Vzz_1e21_V_per_m2": 0.0}, "Mn": {"Vzz_1e21_V_per_m2": 0.0}, "F": {"Vzz_1e21_V_per_m2": 12.7, "asymmetry": 0.0, "Vzz_axis": "along ⟨100⟩ (towards a neighbouring Mn)"}}}, "structure": {"cell": {"a": 8.472}, "sites": [["Rb", "8c", 0.25, 0.25, 0.25], ["Mn", "4a", 0, 0, 0], ["F", "24e", 0.214, 0, 0]], "relaxed_in": "r²SCAN+U (U = 1.7 eV on Mn)", "starting_structure": "a measured one from the Crystallography Open Database"}, "ground_state": {"method": "r²SCAN+U", "program": "dft", "energy_above_hull_meV_per_atom": 0, "magnetic_order": "ferromagnetic", "kind_of_order_is_decided_in_this_method": false}, "notes_on_the_results": {"notes": ["Among the atoms of F, Vzz lies along 3 different directions.", "By Löwdin's projections, F's p orbital along the axis of Vzz holds 1.74 electrons, and the two across it 1.95 each on average. These counts move charge from anions to cations, so they compare only between sites with like neighbours, and to about 0.03 electron. In our tests such counts followed large changes of a gradient, but not always those of about 10%.", "The remaining notes are on the crystal's structure and ground state.", "The magnetic order is undecided, since the lowest states are too close to rank with confidence.", "The gap depends on the order: in r²SCAN+U and on the same k-points, another state, with opposed spins and no net moment, has a gap that is 0.06 eV wider."]}, "run_times": {"this_property": ["r²SCAN+U single point with electric field gradients (9 atoms, 432 k-points, spin-polarised): 14 s on 4 vCPUs (AMD EPYC).", "r²SCAN+U single point (9 atoms, 432 k-points, spin-polarised): 16 s on 4 vCPUs (AMD EPYC).", "Together these used 2.0 vCPU-minutes."]}}